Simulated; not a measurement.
{"material": "amorphous SiO₂/largely crystalline HfO₂ with an oxide layer of 50% Tb and 50% W", "family": "dipole layers between amorphous silica and largely crystalline hafnia", "design": {"dopant": "W", "codopant": "Tb", "share": 50}, "added_cations_1e14_per_cm2": {"Tb": 3.63, "W": 3.63}, "method": "Learned potentials made this structure. NEP89 quenched the two films, and PET-MAD relaxed them, and then, with every mass set to 25 u, melted the middle of the stack at 5000 K, held it at 3200 K for 4.5 ps, cooled it to 1400 K in 9 ps and then to 100 K, and relaxed it. r²SCAN in our DFT code at 500 eV (PAW, Γ point, dipole correction) then relaxed it for up to 12 steps, towards 0.12 eV/Å. Atoms tagged 0 stayed where the potentials put them, and those tagged 2 moved as one body. The undoped stacks' and crystalline oxides' values were calculated beforehand in our DFT code, with the same PAW files. A threshold shift is the vacuum step of a blank, which is the same stack with a layer of HfO₂, less this stack's. The learned potential is poor for open 4f shells, so it melted Y in place of Tb, and only the DFT relaxation tells the two apart. There Tb is trivalent, with its 4f electrons held in the core, so their levels are left out of the gap.", "check_against_measurements": "This method missed its check: for six elements, differences between mean shifts were 0.32 V off, where 0.25 was allowed and predicting no change gives 0.44. That supports a large change's direction, and not its size. The other quantities are unchecked. No measured shift was compared for Tb. No measured shift was compared for W.", "limits": "There is no silicon channel, gate metal or fixed charge, and the layer was put at the interface by hand. The potentials have no explicit long-range electrostatics. PET-MAD's energies favour large dipoles more than r²SCAN's do, so it probably exaggerates differences between layers. The slab's free faces can set its gap. The melt's height is fixed by an assumed volume for each oxide, which the added thickness mostly repeats.", "note": "This is one small glass. Its step scatters from glass to glass by 0.6 to 1.2 V, depending on the layer, so only the mean of many is a prediction. A state's shares are as our DFT code divides it among the atoms, and another division would give other shares.", "caution": "Some of these results are doubtful; see the notes after them.", "zero_of_the_shifts": "The blank only adds HfO₂ to HfO₂, which should shift nothing, yet its vacuum step lies 0.26 ± 0.05 V from that of the stack with no layer, for an unknown cause. So the zero of these shifts is unsure by about that much, and those from the blank were mostly more negative than the measured ones. This layer's mean shift is negative from the blank and positive from the stack with no layer, so the calculation doesn't show which way it moves a threshold.", "threshold_shift_of_all_cells_V": {"mean": -0.208, "standard_error": 0.063, "cells": 125, "mean_from_the_stack_with_no_layer": 0.048}, "r2SCAN": {"vacuum_step_hafnia_less_silica_eV": -1.153, "slab_gap_eV": 2.476, "highest_filled_state_shares": {"O": 0.94, "Si": 0.0, "Hf": 0.06, "Tb": 0.0, "W": 0.0}, "lowest_empty_state_shares": {"O": 0.42, "Si": 0.02, "Hf": 0.0, "Tb": 0.02, "W": 0.55}, "threshold_shift_V": 0.237, "largest_force_left_eV_per_angstrom": 0.108, "dopants": {"Tb": {"effective_coordination_number": 5.33, "oxygen_bond_angstrom": 2.307, "share_of_its_oxygens_on_Si": 0.53, "share_of_its_oxygens_on_Hf": 0.32}, "W": {"effective_coordination_number": 4.58, "oxygen_bond_angstrom": 1.844, "share_of_its_oxygens_on_Si": 0.25, "share_of_its_oxygens_on_Hf": 0.55}}, "Si_O_Si_bridges": 42, "oxygens_on_one_Si": 13, "O_O_bonds": 0}, "structure_from_the_learned_potentials": {"cell_angstrom": [10.5, 10.5, 30.0], "elements": "O O O O O O O O O O Si O O Si O Si O Si Si Si O O Si O Si Si O O O O O O O O O Si Si Si Si O O O O Si Si Si Si O O O O O O Si O Si Si Si O Si Si O O O Si O O O O O O O O O Hf O O Hf O O O O Hf Hf O Hf Hf O O O O O O O Hf Hf Hf O O O Hf O O O O Hf O O O O O Hf Hf O O O O Hf O O O Hf Hf O O Hf Hf O O O Hf O Hf O O Hf Hf O Hf O Hf O O O O O O Tb O O Tb W O O O W O Tb O O O Tb O O O W O W O O", "tags": "11111101011001100110110011000111111010000000110010101101010001010100000021221212222211112112111112211221111222121222221121212211222221111121221111111111111111111111111111", "positions_angstrom": [[0.584, 5.571, 14.552], [4.014, 6.525, 13.012], [10.247, 10.078, 11.042], [1.668, 0.486, 9.626], [9.831, 4.178, 10.537], [8.67, 1.996, 11.664], [4.453, 9.65, 6.796], [1.503, 9.476, 13.102], [8.537, 1.467, 6.347], [8.834, 6.673, 10.919], [1.822, 4.501, 14.712], [7.376, 3.233, 5.034], [0.946, 4.693, 7.036], [3.349, 0.663, 15.883], [5.59, 0.126, 10.62], [6.876, 3.673, 8.958], [5.668, 2.308, 6.559], [8.15, 0.739, 12.555], [1.933, 2.002, 10.236], [7.638, 4.477, 6.075], [7.403, 4.761, 10.0], [6.957, 2.125, 9.467], [7.037, 1.801, 5.819], [3.736, 7.984, 8.855], [9.923, 3.018, 11.653], [0.163, 10.34, 9.506], [4.227, 7.091, 6.448], [0.634, 2.072, 6.627], [2.06, 8.692, 6.929], [9.772, 8.21, 12.796], [3.184, 4.984, 15.476], [4.108, 5.818, 10.452], [9.459, 0.182, 13.444], [0.775, 2.216, 11.375], [7.057, 7.843, 12.686], [10.15, 5.696, 7.06], [8.558, 7.27, 12.38], [1.544, 3.213, 7.365], [5.978, 0.838, 9.206], [6.539, 0.26, 5.442], [0.088, 8.867, 8.762], [5.784, 6.479, 8.424], [7.687, 3.846, 7.573], [4.573, 2.698, 7.685], [6.186, 9.182, 11.619], [4.851, 7.073, 9.606], [0.469, 8.68, 7.18], [9.09, 5.178, 5.934], [5.74, 7.999, 10.569], [5.279, 3.87, 8.6], [3.416, 9.51, 16.071], [10.352, 9.984, 6.404], [3.314, 2.288, 11.033], [0.002, 9.643, 12.6], [9.738, 0.863, 8.534], [9.62, 4.924, 14.138], [5.798, 6.813, 6.817], [8.917, 5.368, 9.981], [4.536, 1.378, 8.641], [9.944, 0.983, 6.934], [3.575, 8.362, 7.266], [7.646, 9.973, 11.651], [6.461, 5.6, 5.988], [3.533, 0.83, 14.264], [6.073, 9.755, 6.659], [5.132, 3.963, 12.573], [9.519, 5.755, 8.553], [6.605, 8.215, 6.507], [3.15, 3.108, 7.024], [6.627, 10.364, 8.074], [1.504, 2.949, 8.953], [10.481, 7.232, 6.662], [4.634, 1.311, 23.148], [4.703, 2.516, 19.368], [1.131, 8.032, 24.538], [1.129, 9.286, 22.955], [1.149, 3.232, 15.43], [6.38, 5.447, 23.438], [1.976, 1.132, 16.565], [1.134, 6.56, 23.15], [6.38, 4.072, 24.908], [8.127, 9.288, 22.955], [9.881, 5.449, 23.438], [4.633, 2.78, 24.54], [4.688, 4.83, 18.066], [9.321, 0.773, 19.172], [5.974, 1.528, 18.254], [9.743, 3.55, 20.94], [8.131, 6.563, 23.148], [10.038, 0.678, 21.198], [7.75, 1.907, 19.424], [1.134, 4.034, 22.958], [9.788, 3.472, 17.46], [7.79, 7.166, 19.256], [5.891, 6.037, 19.612], [0.958, 7.68, 20.643], [0.737, 2.377, 21.114], [2.883, 1.633, 24.966], [2.881, 4.074, 24.916], [6.388, 9.267, 15.425], [7.703, 3.589, 20.81], [9.876, 1.634, 24.965], [2.883, 6.884, 24.966], [6.696, 5.31, 21.333], [7.224, 4.505, 18.984], [7.817, 4.257, 17.012], [7.082, 2.411, 16.767], [6.38, 9.324, 24.913], [8.132, 1.316, 23.14], [4.631, 6.562, 23.146], [5.877, 7.83, 20.682], [9.879, 0.198, 23.439], [4.339, 2.433, 21.25], [6.38, 6.881, 24.965], [9.881, 6.884, 24.964], [4.637, 9.287, 22.953], [4.628, 4.035, 22.957], [2.881, 0.198, 23.438], [2.798, 8.399, 20.693], [2.52, 3.339, 20.769], [1.13, 1.31, 23.155], [4.502, 9.403, 20.747], [4.633, 8.032, 24.538], [9.618, 7.786, 21.342], [2.881, 9.325, 24.907], [8.131, 2.782, 24.534], [5.222, 9.265, 17.112], [4.796, 10.154, 18.92], [8.131, 4.04, 22.952], [6.386, 1.631, 24.963], [8.13, 8.032, 24.539], [9.88, 4.075, 24.909], [6.383, 0.195, 23.437], [6.283, 2.526, 21.59], [9.797, 0.926, 17.166], [2.751, 4.87, 19.354], [7.767, 8.629, 20.941], [8.619, 6.111, 13.552], [1.131, 2.784, 24.542], [6.441, 10.217, 21.342], [2.882, 5.446, 23.443], [9.876, 9.325, 24.91], [3.284, 0.625, 21.331], [4.173, 5.544, 20.484], [0.66, 1.783, 19.14], [6.965, 1.174, 13.559], [2.379, 4.342, 13.104], [7.91, 0.425, 15.784], [6.942, 10.355, 17.62], [1.306, 5.823, 20.274], [3.399, 8.839, 13.96], [9.114, 7.642, 18.066], [0.293, 7.938, 18.695], [5.24, 7.381, 17.909], [8.72, 9.41, 19.328], [4.226, 6.014, 16.741], [6.342, 5.523, 16.237], [4.761, 1.366, 12.532], [4.618, 7.302, 15.397], [2.766, 6.41, 17.668], [9.142, 6.013, 17.387], [6.875, 7.243, 14.972], [8.668, 8.473, 16.534], [9.974, 3.804, 13.047], [5.006, 9.543, 12.7], [0.743, 2.465, 17.224], [4.702, 1.074, 16.666], [3.831, 5.036, 12.154], [8.707, 4.281, 15.236], [1.976, 3.557, 17.936]]}, "structure_after_r2SCAN": {"cell_angstrom": [10.5, 10.5, 30.0], "elements": "O O O O O O O O O O Si O O Si O Si O Si Si Si O O Si O Si Si O O O O O O O O O Si Si Si Si O O O O Si Si Si Si O O O O O O Si O Si Si Si O Si Si O O O Si O O O O O O O O O Hf O O Hf O O O O Hf Hf O Hf Hf O O O O O O O Hf Hf Hf O O O Hf O O O O Hf O O O O O Hf Hf O O O O Hf O O O Hf Hf O O Hf Hf O O O Hf O Hf O O Hf Hf O Hf O Hf O O O O O O Tb O O Tb W O O O W O Tb O O O Tb O O O W O W O O", "tags": "11111101011001100110110011000111111010000000110010101101010001010100000021221212222211112112111112211221111222121222221121212211222221111121221111111111111111111111111111", "positions_angstrom": [[0.502, 5.693, 14.483], [4.113, 6.562, 12.974], [10.201, 10.114, 11.019], [1.662, 0.485, 9.632], [9.868, 4.238, 10.524], [8.673, 2.066, 11.604], [4.453, 9.65, 6.796], [1.452, 9.545, 13.07], [8.537, 1.467, 6.347], [8.796, 6.73, 10.872], [1.746, 4.626, 14.603], [7.376, 3.233, 5.034], [0.946, 4.693, 7.036], [3.259, 0.794, 15.801], [5.569, 0.128, 10.597], [6.876, 3.673, 8.958], [5.668, 2.308, 6.559], [8.138, 0.816, 12.487], [1.927, 2.006, 10.233], [7.638, 4.477, 6.075], [7.414, 4.752, 10.004], [6.957, 2.124, 9.46], [7.037, 1.801, 5.819], [3.736, 7.984, 8.855], [9.939, 3.069, 11.628], [0.158, 10.345, 9.499], [4.227, 7.091, 6.448], [0.634, 2.072, 6.627], [2.06, 8.692, 6.929], [9.731, 8.267, 12.773], [3.106, 5.132, 15.349], [4.105, 5.84, 10.423], [9.422, 0.257, 13.402], [0.776, 2.242, 11.372], [7.034, 7.938, 12.646], [10.15, 5.696, 7.06], [8.524, 7.336, 12.332], [1.544, 3.213, 7.365], [5.978, 0.838, 9.206], [6.539, 0.26, 5.442], [0.088, 8.867, 8.762], [5.784, 6.479, 8.424], [7.687, 3.846, 7.573], [4.573, 2.698, 7.685], [6.171, 9.227, 11.6], [4.858, 7.09, 9.601], [0.469, 8.68, 7.18], [9.09, 5.178, 5.934], [5.74, 8.027, 10.551], [5.279, 3.87, 8.6], [3.318, 9.652, 16.028], [10.352, 9.984, 6.404], [3.313, 2.307, 10.999], [-0.044, 9.703, 12.579], [9.738, 0.863, 8.534], [9.558, 4.999, 14.07], [5.798, 6.813, 6.817], [8.913, 5.396, 9.98], [4.536, 1.378, 8.641], [9.944, 0.983, 6.934], [3.575, 8.362, 7.266], [7.627, 10.044, 11.609], [6.461, 5.6, 5.988], [3.456, 0.908, 14.181], [6.073, 9.755, 6.659], [5.089, 3.961, 12.564], [9.519, 5.755, 8.553], [6.605, 8.215, 6.507], [3.15, 3.108, 7.024], [6.627, 10.364, 8.074], [1.504, 2.949, 8.953], [10.481, 7.232, 6.662], [4.533, 1.486, 22.985], [4.582, 2.687, 19.215], [1.03, 8.208, 24.375], [1.028, 9.462, 22.791], [1.078, 3.348, 15.308], [6.279, 5.623, 23.274], [1.892, 1.276, 16.48], [1.033, 6.736, 22.987], [6.279, 4.248, 24.744], [8.027, 9.464, 22.792], [9.78, 5.625, 23.274], [4.532, 2.956, 24.376], [4.588, 4.986, 17.962], [9.238, 0.935, 19.042], [5.884, 1.685, 18.145], [9.66, 3.698, 20.784], [8.03, 6.739, 22.984], [9.939, 0.841, 21.055], [7.672, 2.073, 19.288], [1.033, 4.21, 22.795], [9.709, 3.638, 17.353], [7.675, 7.348, 19.085], [5.791, 6.199, 19.483], [0.852, 7.846, 20.486], [0.66, 2.538, 20.976], [2.782, 1.808, 24.802], [2.78, 4.249, 24.753], [6.261, 9.46, 15.315], [7.62, 3.755, 20.665], [9.775, 1.81, 24.802], [2.782, 7.06, 24.802], [6.617, 5.486, 21.186], [7.123, 4.667, 18.848], [7.718, 4.392, 16.894], [6.982, 2.557, 16.642], [6.28, 9.5, 24.75], [8.031, 1.491, 22.976], [4.53, 6.738, 22.983], [5.775, 7.999, 20.539], [9.778, 0.374, 23.275], [4.239, 2.609, 21.097], [6.279, 7.057, 24.801], [9.78, 7.059, 24.8], [4.536, 9.463, 22.79], [4.527, 4.211, 22.793], [2.78, 0.374, 23.274], [2.689, 8.567, 20.559], [2.422, 3.519, 20.634], [1.029, 1.486, 22.991], [4.393, 9.556, 20.605], [4.532, 8.208, 24.374], [9.512, 7.922, 21.177], [2.78, 9.501, 24.743], [8.03, 2.958, 24.371], [5.139, 9.419, 17.02], [4.692, 10.333, 18.799], [8.03, 4.216, 22.789], [6.285, 1.807, 24.799], [8.029, 8.208, 24.376], [9.779, 4.251, 24.746], [6.282, 0.371, 23.274], [6.185, 2.7, 21.423], [9.712, 1.097, 17.037], [2.666, 5.034, 19.224], [7.67, 8.798, 20.781], [8.554, 6.171, 13.482], [1.03, 2.959, 24.379], [6.35, 10.388, 21.172], [2.781, 5.621, 23.279], [9.775, 9.501, 24.747], [3.183, 0.799, 21.176], [4.071, 5.718, 20.364], [0.582, 1.934, 19.01], [6.956, 1.279, 13.482], [2.302, 4.484, 12.994], [7.834, 0.594, 15.677], [6.848, 10.511, 17.534], [1.212, 5.997, 20.116], [3.363, 8.942, 13.919], [9.023, 7.803, 17.92], [0.211, 8.098, 18.522], [5.17, 7.526, 17.788], [8.664, 9.566, 19.18], [4.163, 6.152, 16.612], [6.232, 5.638, 16.106], [4.758, 1.436, 12.506], [4.565, 7.47, 15.316], [2.698, 6.584, 17.519], [9.026, 6.178, 17.228], [6.878, 7.432, 14.954], [8.533, 8.623, 16.386], [9.964, 3.866, 13.012], [4.992, 9.606, 12.671], [0.659, 2.621, 17.114], [4.617, 1.239, 16.548], [3.837, 5.087, 12.128], [8.622, 4.337, 15.134], [1.89, 3.727, 17.804]]}, "notes_on_the_results": {"known_limit": "Where our DFT code holds a lanthanide's 4f shell in the core, it uses pslibrary's PAW files with an added f projector. That projector was set by agreement with VASP, so a repeat in VASP isn't wholly independent. "}, "run_times": ["melt and quench of 2 cells with the learned potential PET-MAD, 64 runs (170 atoms): 2,822 to 5,839 s each on 4 vCPUs (AMD EPYC, Intel Xeon).", "r²SCAN relaxation in our DFT code, 128 runs (170 atoms): 163 to 1,241 s each on 16 vCPUs (AMD EPYC, Intel Xeon).", "HSE06 single point in our DFT code, 3 runs (170 atoms): 606 to 1,069 s each on 16 vCPUs (AMD EPYC, Intel Xeon)."]}